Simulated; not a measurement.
{"formula": "BaGeSi3O9", "space_group": "P-6c2", "property": "point defect", "of": {"defect": "P on Si's site"}, "method": {"name": "r²SCAN supercell at one k-point, searched from several starting structures in PBEsol, corrected for its size, and set against HSE06's band edges", "program": "VASP 6.6.1, with our DFT code for the band edges and the permittivity, and pydefect 0.10.1 for the correction", "known_error": "Twenty donors' levels were 0.15 eV from measured ones on average, but the seven deeper than 0.1 eV were 0.4 off and the worst 1.4; formation energies were 0.5 eV off for Schottky and Frenkel pairs, nearly all in halides, and a like calculation of neutral oxygen vacancies was 0.8 eV off."}, "notes": ["Charges from +1 to −1 were calculated, in a supercell of 84 atoms whose images lie 9.6 Å apart. There, at one mean-value k-point, away from Γ, VASP relaxed twelve defect structures with PBEsol, and then, with r²SCAN, the best at each charge that the defect held. A relaxation stops, often at its first step in the second functional, once it is predicted to gain under 4 meV more in the first or 8 meV in the second, and that gain is counted. One that runs out of steps may have up to 50 meV left. The size correction (after Kumagai and Oba) uses a static permittivity of 7.6 to 8.5 by axis.", "The remaining notes are on the crystal's structure and ground state.", "The gap in r²SCAN is typically 20 to 30% too narrow, by our tests."], "caution": "Some of these results are doubtful; see the notes after them.", "structure": {"cell": {"a": 6.599, "c": 9.572}, "sites": [["Ba", "2a", 0, 0, 0], ["Ge", "2c", "1/3", "2/3", 0], ["Si", "6k", 0.4529, 0.039, 0.25], ["O", "6k", 0.4075, 0.2635, 0.25], ["O", "12l", 0.1013, 0.4281, 0.1097]], "relaxed_in": "r²SCAN", "starting_structure": "a calculated one from the Materials Cloud three-dimensional crystals database, as copied in the data set Massive Atomic Diversity"}, "values": {"host_band_gap_eV": 6.0, "stable_charges": null, "transition_levels": [{"charges": "+1/0", "above_valence_band_eV": null, "below_conduction_band_eV": null}, {"charges": "0/-1", "above_valence_band_eV": null, "below_conduction_band_eV": null}], "formation_energy_with_fermi_level_at_valence_band_top_eV": {"+1": -2.37, "0": null, "-1": 7.66}, "formation_energy_with_fermi_level_in_mid_gap_eV": 0.63, "growth_for_these_energies": {"favours_the_defect": "most", "chemical_potentials_from_elements_at_0_K_eV": {"P": -2.31, "Si": -3.61}, "in_equilibrium_with": ["elemental Ge", "solid SiO₂ from the Materials Project", "solid GeO₂ from the Materials Project", "solid Ba₃(PO₄)₂ from the Materials Project"]}, "unpaired_electrons": {"+1": 0, "0": 1, "-1": 0}}, "ground_state": {"method": "r²SCAN", "program": "our DFT code", "energy_above_hull_meV_per_atom": 0, "magnetic_order": "none"}, "notes_on_the_results": {"notes": ["Aligned by the mean electrostatic potential, HSE06's valence-band top lies 0.86 eV below r²SCAN's, and its conduction-band bottom 0.33 eV above r²SCAN's, whose gap is 4.80 eV with the supercell's settings. Unless it is said below, a deep level stays put while those edges move, so its depth changes by that edge's shift.", "The charges' crossing (+1/−1) lies 5.02 eV above the valence-band top.", "At a charge of +1, it has 4 O at 1.51 to 1.57 Å, where Si had 4 O at 1.61 to 1.65 Å. At a charge of −1, it has 3 O at 1.60 to 1.71 Å, where Si had 4 O at 1.61 to 1.65 Å (of which 1 O is now 2.77 Å away), and one O atom has moved 1.2 Å away from the defect's site. At a charge of 0 the defect has the localised electron. 44% of its orbital is on one Ge, with 41% in all on five O nearby. The Ge's 6 bonds to O, of 1.84 to 2.00 Å, lengthen by between 0.03 and 0.30 Å.", "The following capture's numbers are only for information, and aren't settled, since the energy of one of its two charges isn't. At a charge of 0 the defect can capture a hole from the valence-band top, which frees 4.83 eV. The atoms then move, by 3.4 amu^½ Å in mass-weighted distance, and give 1.95 eV to phonons, so the emission peaks at 2.89 eV. Of that relaxation, 0.40 eV is the correction for the cell's size, mostly for the ions' polarisation beyond it. The motion and its forces are only those within the cell. By the forces that set off that motion, the phonons' mean energy is 76 meV, and so the Huang–Rhys factor is 26. That makes the band 0.90 eV wide at half its height in the cold, and 0.95 eV at 300 K. The two states' parabolas cross 1.1 eV up, which is the classical barrier to capture without light. Any error in HSE06's gap passes into these energies.", "At a charge of 0 the electron is loosely trapped. In our tests such ones came out up to 1.1 eV deeper than in HSE06, so that charge's energy and levels aren't settled.", "These numbers aren't settled, and are only for information. The charges that came out stable are +1, 0 and −1. With the Fermi level at the valence-band top, the formation energy came out at 2.46 eV at a charge of 0. A localised carrier's energy is from an orbital of the distorted cell without it, and moves with its band edge from r²SCAN to HSE06. Counted from the valence-band top, the runs put the level (+1/0) at 4.83 eV and the level (0/−1) at 5.20 eV.", "O₂ is taken as no richer than at 1000 K and 1 bar, and all else is at 0 K. With the Fermi level less than 2.37 eV above the valence-band top its energy is below zero, so it would form until it had pushed the Fermi level back.", "Only the nearest neighbours are listed, so longer bonds may be left out. HSE06 often makes so wide a gap too narrow, by a few tenths of an eV or, in the widest, by over 2 eV, so levels may lie further from one edge or both than is given, and one just inside the true gap may be missed. The edges' error also passes into the formation energies of charged states, and of those with a shallow or localised carrier."]}, "run_times": {"this_property": ["Our DFT code, r²SCAN single point (28 atoms, 48 k-points): 13 s on 4 vCPUs (AMD EPYC).", "Our DFT code, HSE06 single point with band energies (28 atoms, 18 k-points, bands at 1 k-point): 77 s on 16 vCPUs (AMD EPYC).", "Our DFT code, r²SCAN single point with band energies (28 atoms, 75 k-points, bands at 4 k-points): 19 s on 4 vCPUs (AMD EPYC).", "Our DFT code, r²SCAN DFPT Γ-point phonons, permittivity and Born charges with their ground state (28 atoms, 48 k-points, further k-points of its own for the field's response): 85 s on 16 vCPUs (AMD EPYC).", "pydefect, finite-size charge corrections, 19 runs: 2 to 4 s each on 4 vCPUs (AMD EPYC), summing to 48 s.", "Its runs, timed or not, include those on the perfect crystal, and any on an element, but not those behind its hull of competing phases."]}}